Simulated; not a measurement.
{"formula": "SrInAs", "space_group": "Pnma", "property": "plasma frequency and Fermi velocity", "method": {"name": "r²SCAN+rVV10", "program": "The DFT code and BoltzTraP2 26.3.1", "known_error": "In our tests on 28 metals, its plasma frequencies missed the measured ones by 13% in the median and were mostly too high, most of all in the magnets Fe and FeSn, at 1.7 and 2.6 times the measured."}, "notes": ["BoltzTraP2 interpolated the bands from 4880 irreducible k-points. The sums over the Fermi surface are at 300 K, without spin–orbit coupling. The plasma frequency is Drude's, unscreened. All electrons are taken to have one mean free path λ, which isn't calculated. Correlations that make electrons heavier are left out."], "caution": "Some of these results are doubtful; see the notes after them.", "structure": {"cell": {"a": 7.636, "b": 4.829, "c": 9.417}, "sites": [["Sr", "4c", 0.134, 0.25, 0.1635], ["In", "4c", 0.4894, 0.25, 0.9233], ["As", "4c", 0.1481, 0.25, 0.8291]], "relaxed_in": "r²SCAN+rVV10", "starting_structure": "a calculated one from the Alexandria database"}, "values": {"plasma_frequency_eV": 1.41, "rms_fermi_velocity_1e5_m_per_s": 3.99, "resistivity_times_mean_free_path_1e-16_ohm_m2": 109, "lowest_plasma_frequency_eV": 1.08, "highest_plasma_frequency_eV": 1.77, "resistivity_times_mean_free_path_along_best_axis_1e-16_ohm_m2": 80.1, "resistivity_times_mean_free_path_along_worst_axis_1e-16_ohm_m2": 160}, "ground_state": {"method": "r²SCAN+rVV10", "program": "dft", "energy_above_hull_meV_per_atom": 13, "magnetic_order": "none"}, "notes_on_the_results": {"notes": ["The plasma frequency is 1.77 eV along b, 1.31 along c and 1.08 along a, with a root mean square of 1.41. On their own k-mesh, these sums have 0.14 states per eV and atom at the Fermi level.", "The resistivity times λ is 80.1 × 10⁻¹⁶ Ω m² along b, 114 along c and 160 along a, with a harmonic mean of 109.", "In this method it has few carriers, whose number rests on a slight overlap of the bands, so these figures are only rough."]}, "run_times": {"this_property": ["r²SCAN+rVV10 single point with band energies, 13 runs (12 atoms, 144 k-points): from 13 s (bands at 52 k-points) to 85 s (bands at 1,827 k-points) on 16 vCPUs (AMD EPYC), summing to 8.7 min.", "BoltzTraP2, band interpolation and Boltzmann transport, 5 runs (12 atoms, 5 bands): from 3 s (52 irreducible k-points) to 19 s (1,827 irreducible k-points) on 4 vCPUs (AMD EPYC), summing to 33 s.", "BoltzTraP2, band interpolation and Boltzmann transport (12 atoms, 5 bands, 4,880 irreducible k-points): 92 s on 32 vCPUs (AMD EPYC).", "Together these used 3.2 vCPU-hours."]}}